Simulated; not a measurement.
{"film": "amorphous In–Ga–Zn oxide (In:Ga:Zn = 4:2:3)", "defect": "an added H₂ molecule", "series": "H₂ molecules in amorphous In–Ga–Zn oxide (In:Ga:Zn = 4:2:3), from site to site", "method": "Plane-wave PAW DFT in our DFT code, at the one k-point (¼, ¼, ¼) and at the film's own fixed lattice. r²SCAN found the structures, with the middle of a smooth cutoff at 330 eV in the searches and then at 540 eV. HSE06, DD-PBE0 and HISS are single points at those structures, at 510 eV. DD-PBE0 has 1/ε∞ = 0.267 of exact exchange, by the film's calculated ε∞, and HISS is a double range-separated hybrid. An even number of electrons was relaxed without spin, and then tested for a lower magnetic state in r²SCAN, but in the hybrids only at saddles with a narrow gap. \"HSE06, relaxed\" is no single point, but has each structure converged again in HSE06. At each charge DFT relaxed starting structures about the site, and for a full shell that stayed there a learned potential proposed more. The lowest form at the site was taken, which needn't be the lowest in the cell. Where hops were searched, it then settled, step by step, into any lower minimum that it reaches with its electrons kept, either over less than 0.2 eV or, if that minimum is no hop away, by a way no higher than its lowest hop. Values are for the settled form unless they say otherwise. Only intact H₂ was searched, and a split pair may lie lower. Its turning is treated as a harmonic vibration, which is crude in a wide void. A formation energy has the Fermi level at the conduction edge, counts O from ½O₂ and H from ½H₂ at rest, and has Kumagai and Oba's correction for a charge's images. A level (q/q′) is the Fermi level at which those charges tie. Levels are counted from the same method's conduction edge in the perfect cell, with its atoms at rest, so a negative one is in the gap and a positive one in the band. That edge is at Γ, from a 2×2×2 mesh. Electrons that spread over more than a quarter of the atoms are the band's, and give no value. Atoms' shares and charges, lengths and harmonic wavenumbers are r²SCAN's. A free energy adds the ideal gas and three modes for each atom that comes or goes, and no other change in the film's vibrations or edges. To see whether the glass itself had relaxed, each full shell's form was undone, with any missing O put back in the best of up to 25 holes. A form one hop away wasn't, and may include such a gain. It's the end of one of the lowest few hops, and others may end lower. In, Ga and Zn count as bonded to O within 2.65, 2.35 and 2.5 Å, and to H within 2.45, 2.2 and 2.25. A bond to O is broken or made if it passes that by 0.15 Å on both sides. Coordinates are in Å from the O, the vacant site, the H or the middle of two H.", "film's_making": "The film is modelled by 6 cubic, periodic and stoichiometric cells of 168 atoms, with no surface and no hydrogen of their own. A learned potential cooled each from a melt, at 10 K/ps from 1,900 to 700 K, at no pressure. 2 more of this film's cells were dropped for beginning to crystallise. r²SCAN relaxed the cells to zero pressure, though a cube keeps a shear stress of about 1 GPa, and aged them: it put a vacancy (neutral, and +2) or a proton at each O, or a hydride beside each metal atom, relaxed, undid that and relaxed again, and kept any form that was over 0.04 eV lower with no O–O or metal–metal bond. A wider search can still find lower ones. A sputtered or ALD film isn't made so, and its structure may differ.", "known_errors": "At 34 sites r²SCAN's search was repeated with twice the effort and another seed. Of their 60 forms, 49 kept their energy within 0.05 eV. Seven came out lower, by up to 0.4 eV (about 30% of r²SCAN's gap), and four higher, by up to 0.75. Forms in five compositions were relaxed again in cells eight times as large, in r²SCAN at the lower cutoff and with no new search. Some bare vacancies then gave their electrons to the band, and fell by 0.4 to 1.5 eV (30% of r²SCAN's gap or more), so the small cell can hold forms that a film wouldn't. They were all three neutral ones whose filled level lay within 0.3 eV of the conduction edge, three of 13 from there to 0.7, and seven of nine at +1 within 0.6, but none of 13 deeper forms. With electrons kept at the defect, 39 levels moved by 0.05 eV (root mean square; 4% of that gap), and 81 formation energies by 0.06, but 20 others, in which more than five atoms move over 0.5 Å, by 0.18 (15%). At the same structures, 16 r²SCAN levels differed in VASP by 0.04 eV, and 40 formation energies by 0.07 (root mean squares; 3 and 5% of the gap). From each method's conduction edge, 29 levels lay on average 0.57 eV higher in r²SCAN than in the RPA with G₀W₀'s edge, and 0.40 higher in HSE06 (19 and 14% of G₀W₀'s gap). DD-PBE0's and HISS's differed from the RPA's by 2 and 5% of it (root mean squares), though their gaps are 17% wider.", "lab_check": "We found no measured energy of H₂ in such a film, so that is unchecked. In crystalline ZnO, r²SCAN's harmonic H–H stretch was 1.4% under the one that measured lines imply.", "cell": {"atoms": "In32 Ga16 Zn24 O96", "side_Å": 12.83, "film's_density_g/cm³": 6.04}, "site": "cell 1, site 76, an O that was chosen beside its cell's widest void", "cell's_gap_eV": {"r²SCAN": 1.17, "HSE06": 2.24, "DD-PBE0": 3.1, "HISS": 3.19, "HSE06, relaxed": 2.29}, "charges": [{"charge": "0", "starting_structures": "33, of which 3 went to another place or bonding", "hydrogen_is": "H₂", "hydrogen": [{"nearest_O_Å": 2.337, "its_metals": "Zn at 2.24 Å (4 O)", "other_H_Å": 0.755, "Bader_charge_e": -0.03}, {"nearest_O_Å": 2.175, "other_H_Å": 0.755, "Bader_charge_e": 0.01}], "from_the_chosen_site_Å": 2.43, "film's_change": {"furthest_move": "Zn by 0.61 Å", "move_over_0.5_Å": "1 Zn", "bonds_broken": "1 Zn–O", "bonds_made": "1 Zn–O"}, "atoms_within_3.5_Å_xyz": "H 0.01 0.36 0.12; H -0.01 -0.36 -0.12; Zn -1.03 0.36 2.10; O 0.47 -2.00 -1.47; Zn 0.34 2.07 -1.60; O -0.71 2.12 1.48; O 1.61 2.16 -0.03; Zn -0.84 -0.86 -2.42; O -2.48 -0.50 -1.42; O 2.69 -0.93 0.59; Ga 2.26 -1.63 -1.15; O 0.79 0.19 2.91; Zn 1.62 -1.36 2.17; O -1.91 -1.31 1.96; Zn -2.57 -1.74 0.18; Ga 2.96 0.93 0.27; O 0.25 0.63 -3.09; Zn -2.58 1.41 -1.47; O 0.85 -3.00 1.35; O 3.05 0.10 -1.64", "H's_wavenumbers_cm⁻¹": [4164, 659, 543, 477, 377, 313], "formation_energy_eV": {"r²SCAN": 0.18, "HSE06": 0.28, "DD-PBE0": 0.26, "HISS": 0.2, "HSE06, relaxed": 0.29}, "a_lower_form_one_hop_away": {"hop": "from H₂ to one H on metal and a hydroxyl", "barrier_in_r²SCAN_eV": 0.4, "formation_energy_eV": {"r²SCAN": 0.02, "HSE06": 0.03, "DD-PBE0": 0.01, "HISS": -0.02, "HSE06, relaxed": 0.02}}, "to_add_for_a_free_energy_eV": {"for its H, against 0.05 bar of H₂": {"100 °C": 0.61, "250 °C": 0.82, "400 °C": 1.04}}}], "note_on_the_runs": "A run of rough relaxations has up to four, with the time of all and the steps of the longest.", "run_times": ["rough r²SCAN relaxations of a search, in our DFT code, 12 runs (168 to 170 atoms): 52 to 528 s each on 8 vCPUs (AMD EPYC).", "relaxations with a learned potential, and not DFT (170 atoms): 6 s on one shared H100.", "r²SCAN relaxation and single point, in our DFT code, 2 runs (168 to 170 atoms): 266 to 287 s each on 8 vCPUs (AMD EPYC).", "single points in HSE06, DD-PBE0, HISS, with the search for lower states, in our DFT code, 2 runs (168 to 170 atoms): 38 to 43 s each on one H200.", "HSE06 relaxation and single point, in our DFT code, 2 runs (168 to 170 atoms): 32 to 34 s each on one H200.", "r²SCAN force constants by finite differences, in our DFT code (170 atoms): 345 s on 8 vCPUs (AMD EPYC).", "the molecule H₂ in each method, in our DFT code (2 atoms): 179 s on 8 vCPUs (AMD EPYC).", "r²SCAN relaxation and single point, in our DFT code (168 atoms): 16 s on one H200.", "single points in r²SCAN, HSE06, DD-PBE0, HISS, with the search for lower states, in our DFT code (168 atoms): 123 s on one H200.", "single points in HSE06, with the search for lower states, in our DFT code (168 atoms): 40 s on one H200."]}